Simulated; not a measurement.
{"material": "amorphous Al₈₉Si₁₁ oxynitride with 45% N", "family": "amorphous high-κ oxides", "design": {"base": "Al", "second": "Si", "second_percent": 11, "third": null, "third_percent": 0, "fourth": null, "fourth_percent": 0, "nitrogen": 45}, "nominal_atomic_percent": {"Al": 39.22, "N": 25.17, "O": 30.76, "Si": 4.85}, "method": "One cell of this glass, which learned potentials quenched from the melt and DFT then relaxed. One cell's values scatter about the glass's. Springs kept the hot anions from pairing. So fast a quench leaves more disorder than a real glass has, and the composition may really crystallise or unmix. VASP then calculated the cells in r²SCAN+rVV10 at one k-point, without spin. A cell counts as relaxed if no force is over 0.15 eV/Å. A learned potential proposes how the ions follow a strain or a field, and directions in which it slides are pinned. That can leave one cell's modulus a fifth too high. The moduli are Voigt's averages, an upper bound. Neighbours are counted within 1.32 times the cation's usual distance to its three nearest anions, and their means are over the cations. The mean bond length averages each kind of bond's median. The formation energy is from the elements' crystals and molecules, whose runs had their own cutoff and k-meshes, with no correction. The electrons' responses are plain r²SCAN's. The spectrum is of independent electrons on a finer mesh, with the empty bands raised by HSE06's shift. Tauc's line is fitted where α is 30,000 to 200,000 per cm, and no gap is given where it ends well below the cells' lowest transitions. The index is at 633 nm, from ε∞ in a finite field, with that spectrum's dispersion.", "check_against_measurements": {"summary": "Against measurements on dense films and bulk glasses of oxides and oxynitrides, this method's mean error, and its root-mean-square error in a change, were: density 1% low and 5% (45 cases); Young's modulus 18% low and 21% (29 cases); index 1% high and 3% (34 cases); dielectric constant κ 3% low and 37% (76 cases); Tauc gap 13% low and 23% (31 cases, and 1 with no value). Over amorphous materials of all sorts, they were 1% high and 2% for 50 bond lengths, and 1% high and 13% for 53 coordination numbers. No formation energy or thermal conductivity was compared.", "properties": {"density": {"bar": "met", "least_change_taken_as_resolved": "12%"}, "Young's modulus": {"bar": "missed, with an error in a change of 21% (23% among films), against a bar of 11% and 64% for predicting no change", "least_change_taken_as_resolved": "26%"}, "refractive index": {"bar": "missed, with an error in a change of 4.1% among films, against a bar of 3.5% and 19% for predicting no change", "least_change_taken_as_resolved": "7%"}, "dielectric constant κ": {"bar": "missed, with an error in a change of 37% (45% among films), against a bar of 15% and 90% for predicting no change", "least_change_taken_as_resolved": "57%"}, "Tauc gap": {"bar": "missed, with an error in a change of 23%, against a bar of 9% and 39% for predicting no change", "least_change_taken_as_resolved": "26%"}, "mean bond length": {"bar": "missed, with an error in a change of 2.7% among films, against a bar of 2% and 22% for predicting no change", "least_change_taken_as_resolved": "4%"}, "mean coordination number": {"bar": "missed, with an error in a change of 13% (15% among films), against a bar of 10% and 69% for predicting no change", "least_change_taken_as_resolved": "17%"}}}, "atoms_in_the_cell": {"Al": 40, "N": 26, "O": 31, "Si": 5}, "density_g_per_cm3": 3.177, "youngs_modulus_gpa": 199.481, "mean_coordination": 4.222, "mean_bond_length_angstrom": 1.83, "formation_energy_ev_per_atom": -2.292, "static_dielectric_constant": 10.095, "refractive_index": 1.891, "tauc_gap_ev": 4.235, "bulk_modulus_gpa": 152.272, "shear_modulus_gpa": 77.821, "electronic_dielectric_constant": 3.486, "hse06_gap_between_levels_at_gamma_ev": 3.645, "failures": [], "structure_from_the_learned_potential": {"cubic_cell_side_angstrom": 10.289, "positions_angstrom": {"Al": [[2.429, 4.857, 6.708], [7.128, 8.1, 4.766], [7.574, 0.103, 3.275], [2.58, 5.04, 9.807], [2.936, 1.394, 6.73], [9.467, 8.445, 1.691], [1.662, 2.02, 9.892], [3.86, 6.12, 3.481], [1.127, 9.367, 10.122], [0.113, 8.808, 7.207], [6.238, 7.978, 2.223], [4.823, 6.369, 6.168], [7.827, 0.006, 7.982], [1.295, 2.241, 4.351], [10.238, 6.787, 9.288], [8.933, 2.29, 9.599], [5.232, 6.454, 9.015], [2.429, 8.87, 2.482], [9.763, 5.852, 6.284], [2.872, 3.433, 1.932], [9.045, 2.804, 4.425], [4.214, 3.342, 4.335], [7.527, 3.094, 2.033], [6.413, 1.542, 5.702], [9.667, 0.105, 5.162], [5.321, 5.09, 1.375], [4.631, 3.699, 7.537], [7.585, 7.97, 10.168], [7.618, 7.05, 7.532], [0.715, 5.299, 3.573], [6.675, 0.395, 0.549], [4.436, 9.148, 10.204], [7.767, 4.911, 9.813], [2.605, 8.367, 5.419], [8.146, 5.771, 2.438], [5.238, 9.109, 7.086], [6.865, 5.03, 4.767], [2.685, 7.621, 8.181], [9.986, 1.115, 1.853], [0.287, 2.867, 7.098]], "N": [[2.957, 6.78, 6.499], [6.044, 9.292, 3.706], [9.586, 7.173, 7.564], [0.125, 6.51, 4.753], [7.718, 3.798, 3.718], [2.899, 1.386, 8.54], [4.405, 8.157, 8.617], [9.233, 2.786, 1.089], [10.132, 1.328, 3.75], [9.871, 8.306, 10.203], [3.506, 3.197, 6.093], [4.941, 5.201, 4.74], [0.667, 8.503, 2.75], [7.052, 4.665, 1.195], [3.876, 9.836, 5.856], [7.953, 3.513, 8.694], [7.917, 5.31, 6.381], [9.894, 5.308, 2.198], [1.566, 3.898, 0.587], [8.728, 8.943, 4.423], [7.934, 7.437, 1.674], [6.18, 7.689, 6.303], [0.871, 9.065, 5.51], [7.029, 6.44, 9.218], [6.087, 8.92, 0.681], [0.903, 0.695, 0.591]], "O": [[3.39, 2.274, 0.611], [5.197, 2.92, 8.976], [9.306, 10.264, 7.009], [7.275, 6.532, 3.917], [7.88, 0.845, 9.538], [8.668, 10.131, 1.848], [2.962, 4.316, 8.29], [4.268, 5.537, 10.268], [6.801, 1.433, 2.001], [3.148, 7.735, 3.819], [2.743, 2.566, 3.485], [5.022, 6.652, 2.226], [5.077, 0.546, 9.938], [7.831, 1.154, 4.747], [1.76, 6.514, 9.272], [7.465, 8.71, 8.471], [9.607, 5.206, 9.916], [2.814, 8.861, 0.685], [1.259, 1.711, 6.098], [0.677, 4.602, 6.905], [3.425, 10.189, 3.107], [5.105, 1.538, 4.499], [8.968, 2.814, 6.312], [6.349, 3.125, 6.476], [0.378, 3.746, 4.438], [0.217, 2.338, 8.747], [6.35, 0.319, 6.998], [2.426, 5.167, 3.055], [5.163, 5.393, 7.591], [4.54, 3.912, 2.422], [1.52, 8.977, 8.325]], "Si": [[10.207, 4.29, 0.954], [0.016, 8.12, 4.285], [4.578, 10.211, 4.217], [7.781, 3.771, 7.097], [4.174, 1.84, 9.54]]}}, "structure_relaxed_by_dft": {"cubic_cell_side_angstrom": 10.282, "positions_angstrom": {"Al": [[2.433, 4.852, 6.702], [7.121, 8.091, 4.759], [7.586, 0.091, 3.284], [2.578, 5.028, 9.807], [2.939, 1.4, 6.713], [9.457, 8.445, 1.682], [1.667, 2.011, 9.881], [3.848, 6.119, 3.48], [1.128, 9.357, 10.116], [0.116, 8.813, 7.211], [6.233, 7.964, 2.219], [4.819, 6.374, 6.167], [7.815, 0.011, 7.976], [1.283, 2.242, 4.346], [10.233, 6.778, 9.277], [8.935, 2.275, 9.594], [5.237, 6.447, 9.015], [2.425, 8.862, 2.477], [9.764, 5.845, 6.281], [2.877, 3.411, 1.93], [9.025, 2.796, 4.426], [4.205, 3.348, 4.325], [7.509, 3.092, 2.029], [6.409, 1.551, 5.695], [9.659, 0.11, 5.166], [5.314, 5.085, 1.381], [4.637, 3.702, 7.534], [7.602, 7.969, 10.155], [7.618, 7.052, 7.525], [0.715, 5.291, 3.574], [6.675, 0.388, 0.557], [4.435, 9.14, 10.194], [7.767, 4.904, 9.806], [2.6, 8.362, 5.422], [8.141, 5.769, 2.441], [5.237, 9.109, 7.089], [6.852, 5.027, 4.767], [2.682, 7.609, 8.184], [9.981, 1.111, 1.852], [0.288, 2.864, 7.093]], "N": [[2.952, 6.775, 6.497], [6.037, 9.284, 3.703], [9.581, 7.173, 7.553], [0.126, 6.509, 4.751], [7.704, 3.804, 3.712], [2.903, 1.381, 8.527], [4.408, 8.146, 8.606], [9.22, 2.784, 1.093], [10.115, 1.321, 3.744], [9.847, 8.306, 10.18], [3.509, 3.202, 6.092], [4.93, 5.205, 4.739], [0.661, 8.498, 2.742], [7.047, 4.663, 1.191], [3.872, 9.83, 5.846], [7.955, 3.505, 8.692], [7.914, 5.316, 6.383], [9.892, 5.313, 2.194], [1.562, 3.878, 0.59], [8.718, 8.941, 4.427], [7.932, 7.435, 1.674], [6.177, 7.688, 6.298], [0.867, 9.066, 5.508], [7.037, 6.434, 9.21], [6.088, 8.905, 0.675], [0.899, 0.693, 0.587]], "O": [[3.399, 2.275, 0.606], [5.204, 2.918, 8.968], [9.298, 10.265, 7.011], [7.262, 6.526, 3.912], [7.876, 0.839, 9.538], [8.66, 10.125, 1.846], [2.963, 4.319, 8.288], [4.269, 5.531, 10.262], [6.792, 1.437, 2.002], [3.136, 7.732, 3.82], [2.734, 2.554, 3.485], [5.017, 6.644, 2.228], [5.08, 0.542, 9.932], [7.828, 1.16, 4.745], [1.755, 6.502, 9.268], [7.451, 8.707, 8.456], [9.602, 5.202, 9.908], [2.81, 8.843, 0.68], [1.258, 1.716, 6.09], [0.68, 4.596, 6.9], [3.423, 10.18, 3.095], [5.101, 1.535, 4.494], [8.958, 2.814, 6.311], [6.342, 3.134, 6.47], [0.363, 3.743, 4.429], [0.223, 2.338, 8.742], [6.34, 0.33, 6.992], [2.424, 5.155, 3.053], [5.161, 5.396, 7.584], [4.54, 3.906, 2.432], [1.524, 8.967, 8.327]], "Si": [[10.2, 4.288, 0.955], [0.015, 8.115, 4.28], [4.578, 10.203, 4.208], [7.776, 3.775, 7.097], [4.177, 1.832, 9.527]]}}, "run_times": ["melt and quench on the learned potential PET-MAD-S 1.6 (with VASP's single points, to correct its pressure), 6 runs (100 to 102 atoms): 7,725 to 9,375 s each on 4 vCPUs (AMD EPYC).", "r²SCAN+rVV10 relaxation in VASP, 6 runs (100 to 102 atoms): 278 to 543 s each on 16 vCPUs (AMD EPYC).", "r²SCAN response to a field in VASP, 4 runs (100 to 102 atoms): 643 to 919 s each on 16 vCPUs (AMD EPYC).", "r²SCAN+rVV10 force constants in VASP, 4 runs (100 to 102 atoms): 353 to 918 s each on 16 vCPUs (AMD EPYC).", "r²SCAN+rVV10 elastic constants in VASP, 6 runs (100 to 102 atoms): 479 to 974 s each on 16 vCPUs (AMD EPYC, Intel Xeon).", "HSE06 levels in VASP, 4 runs (100 to 102 atoms): 74 to 108 s each on 16 vCPUs (AMD EPYC, Intel Xeon).", "r²SCAN optical spectrum in VASP, 4 runs (100 to 102 atoms): 295 to 446 s each on 16 vCPUs (AMD EPYC, Intel Xeon)."]}